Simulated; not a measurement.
{"formula": "HfIrCu4", "space_group": "F-43m", "property": "relaxed structure and formation energy", "method": {"name": "r²SCAN", "program": "dft", "known_error": "On alloys and other crystals with few anions or none in our tests, it missed measured formation enthalpies by 0.05 eV per atom and volumes by 1.5% on average. Its competing phases and elements may have used any of our builds. Put on one zero, their energies agreed within 0.13 meV per atom in nine of ten, but about one magnetic run in fifty ended in another state."}, "notes": ["A learned potential took the relaxation's first steps, and DFT finished it. No distortion of lower symmetry was looked for, except any that an order of spins or orbitals brings, so the crystal may be unstable against one.", "The values with spin–orbit coupling rest on a further run, with no atom moved. All the others leave it out.", "The hull is built from a list of measured and predicted phases of these elements, in the same method. Most of those were relaxed by a learned potential and then loosely by DFT, which in a few left the potential's cell as it was.", "In our tests the cohesive energies of 22 transition metals missed by 0.4 eV per atom on average, and a compound carries its elements' errors in proportion.", "The states at the Fermi level are averaged over about 0.1 eV.", "The formation energy is relative to hcp Hf, fcc Ir and fcc Cu.", "Our list of phases has no other structure of this formula, so none was compared."], "structure": {"cell": {"a": 6.792}, "sites": [["Hf", "4a", 0, 0, 0], ["Ir", "4c", 0.25, 0.25, 0.25], ["Cu", "16e", 0.6245, 0.6245, 0.6245]], "relaxed_in": "r²SCAN", "before_relaxation": {"source": "a calculated one from the Alexandria database", "space_group": "F-43m", "cell": {"a": 6.856}, "sites": [["Hf", "4a", 0, 0, 0], ["Ir", "4c", 0.25, 0.25, 0.25], ["Cu", "16e", 0.6246, 0.6246, 0.6246]]}}, "values": {"formation_energy_eV_per_atom": -0.298, "energy_above_hull_meV_per_atom": 53, "cohesive_energy_eV_per_atom": 5.14, "band_gap_eV": 0.0, "states_at_fermi_level_per_eV_per_atom": 0.86, "unenhanced_sommerfeld_coefficient_mJ_per_K2_per_mol_of_atoms": 2.02, "density_g_per_cm3": 13.24, "volume_Å3_per_atom": 13.06, "magnetic_order": "none", "formation_energy_with_spin_orbit_eV_per_atom": -0.298, "band_gap_with_spin_orbit_eV": 0.0, "states_at_fermi_level_with_spin_orbit_per_eV_per_atom": 0.86, "dimensions_of_bonding": 3, "is_polar": false, "nearest_neighbours_Å": {"Cu–Cu": 2.39, "Hf–Cu": 2.82, "Ir–Cu": 2.82}, "neighbours": {"Hf": "12 Cu at 2.82 Å and 4 Ir at 2.94 Å", "Ir": "12 Cu at 2.82 Å and 4 Hf at 2.94 Å", "Cu": "6 Cu (3 at 2.39 and 3 at 2.41 Å), 3 Ir at 2.82 Å and 3 Hf at 2.82 Å [icosahedron]"}, "lowest_mixture_of_other_formulas": [{"formula": "Cu", "share_of_atoms": 0.667}, {"formula": "HfIr", "space_group": "Cmcm", "share_of_atoms": 0.333, "formation_energy_eV_per_atom": -1.053, "structure_is_by_analogy": true}], "energy_above_that_mixture_meV_per_atom": 53}, "notes_on_the_results": {"notes": ["No lower state came from starting with parallel or opposed spins."]}, "run_times": {"relaxation_and_ground_state": ["The learned potential PET-MAD, first guess at the structure, which DFT may not use (6 atoms): 9 s on 4 vCPUs (Intel Xeon).", "r²SCAN single point, 13 runs: from 6 s (6 atoms, 432 k-points, light settings) to 35 s (12 atoms, 216 k-points, spin-polarised, light settings) on 4 vCPUs (AMD EPYC), summing to 3.5 min.", "r²SCAN relaxation (6 atoms, 8×8×8 k-mesh, 5 steps): 13 s on 4 vCPUs (AMD EPYC).", "r²SCAN single point with band energies (6 atoms, 8×8×8 k-mesh, bands at 108 k-points): 19 s on 4 vCPUs (AMD EPYC).", "r²SCAN single point with density of states (6 atoms, 6×6×6 k-mesh, 12×12×12 k-mesh for the density of states): 10 s on 4 vCPUs (AMD EPYC).", "r²SCAN+SOC single point with density of states (6 atoms, 6×6×6 k-mesh, 12×12×12 k-mesh for the density of states): 15 s on 16 vCPUs (AMD EPYC).", "Together these used 21 vCPU-minutes."]}}